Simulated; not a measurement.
{"material": "amorphous Sr₀.₈B₀.₂O₁.₁ on GaN", "family": "amorphous insulators on GaN and silicon carbide", "design": {"channel": "GaN", "host": "Sr", "guest": "B", "share": 0.2, "nitrogen": 0}, "what": "one periodic stack of amorphous Sr₀.₈B₀.₂O₁.₁ and GaN(0001), with two interfaces", "formula": "Ga120Sr40B10H18N120O64", "method": "Quenched from the melt with the learned potential PET-MAD, and partly relaxed in r²SCAN with the channel's inner planes held. The barriers use this stack's line-up, HSE06 edges for the channel, and dielectric-dependent PBE0 edges for the vibrating glass. The channel is two mirrored halves, whose backs are capped with hydrogen and face each other across a gap.", "check_against_measurements": {"summary": "Barriers for holes were compared with 18 photoemission values from three groups, mostly of simple oxides on GaN. A change of insulator within one group's values was 0.63 eV off, against 1.03 eV for predicting no change, but among the metal oxides alone it was hardly better than predicting no change. Barriers for electrons failed the same check (1.6 eV off, no better than no change), and oxynitrides, the interface's own dipole and the other properties are unchecked.", "properties": {"barrier for holes": {"bar": "missed, with an error in a change of 0.63 eV, where 0.5 was allowed and predicting no change gives 1.03", "least_change_taken_as_resolved": "0.65 eV"}}, "failed": {"barrier for electrons": "an error in a change of 1.63 eV, against a bar of 0.50 and 1.60 for predicting no change"}}, "known_limit": "Against 12 measured cases on GaN and SiC, ten of this method's conduction edges were within about 0.8 eV, as often high as low. MgO's was about 3 eV too low, and that of an oxide of Al and Ti 1.5 eV too high. So a change in the barrier for electrons between insulators was no better than predicting none.", "caveats": ["By our own rule, a cell is partly crystallised if its cations' strongest Bragg peak is over half a perfect crystal's. Glassy ones have 0.15 to 0.4 of it, and some lie between.", "The hybrid's gaps of these glasses can miss those of real films by about 2 eV either way. Silica's is 9.9 eV against a measured 8.9 (Afanas'ev and Stesmans, 2000), and MgO's barriers on GaN are 2.3 eV for holes and 0.1 for electrons, against a measured 1.2 and 2.8 (Supardan and colleagues, 2019)."], "quench_ps": 13.8, "partly_crystallised": false, "strongest_bragg_peak_of_the_cations": 0.206, "barriers_ev": {"electrons": 2.337, "holes": -0.37}, "r2scan_gap_at_one_k_point_ev": 0.946, "largest_force_left_ev_angstrom": 0.072, "structure_from_learned_potential": {"lattice_angstrom": [[9.567, 5.524, 0.0], [-9.567, 5.524, 0.0], [0.0, 0.0, 48.893]], "sites_fractional": [["Ga", 0.9992, 0.5029, 0.5758], ["Ga", 0.1709, 0.8328, 0.5653], ["Ga", 0.0049, 0.9953, 0.5774], ["Ga", 0.1736, 0.3332, 0.5769], ["Ga", 0.3325, 0.668, 0.5776], ["Ga", 0.3383, 0.1697, 0.5733], ["Ga", 0.5045, 0.4949, 0.5715], ["Ga", 0.6588, 0.827, 0.5777], ["Ga", 0.504, 0.9981, 0.5768], ["Ga", 0.6651, 0.3289, 0.5647], ["Ga", 0.8316, 0.6639, 0.5662], ["Ga", 0.8392, 0.1684, 0.5769], ["N", 0.1664, 0.6636, 0.5602], ["N", 0.3375, 0.0018, 0.5612], ["N", 0.1676, 0.1631, 0.5618], ["N", 0.3385, 0.5021, 0.5621], ["N", 0.4977, 0.8314, 0.5616], ["N", 0.5, 0.3293, 0.5573], ["N", 0.6672, 0.6668, 0.5602], ["N", 0.8346, 0.9956, 0.5638], ["N", 0.6707, 0.1644, 0.5608], ["N", 0.8321, 0.4975, 0.5592], ["N", 0.0005, 0.8296, 0.5597], ["N", 0.0057, 0.3374, 0.5626], ["Ga", 0.1674, 0.6636, 0.5201], ["Ga", 0.3373, 0.0031, 0.5202], ["Ga", 0.1661, 0.1668, 0.5217], ["Ga", 0.3324, 0.5002, 0.5218], ["Ga", 0.4992, 0.8322, 0.522], ["Ga", 0.4982, 0.3331, 0.5183], ["Ga", 0.6645, 0.6678, 0.5199], ["Ga", 0.833, 0.999, 0.5228], ["Ga", 0.6676, 0.163, 0.5203], ["Ga", 0.8354, 0.5, 0.5187], ["Ga", 0.0003, 0.8356, 0.519], ["Ga", 0.0009, 0.3329, 0.5222], ["N", 0.0, 0.5, 0.5076], ["N", 0.1667, 0.8333, 0.5076], ["N", 0.0, 0.0, 0.5076], ["N", 0.1667, 0.3333, 0.5076], ["N", 0.3333, 0.6667, 0.5076], ["N", 0.3333, 0.1667, 0.5076], ["N", 0.5, 0.5, 0.5076], ["N", 0.6667, 0.8333, 0.5076], ["N", 0.5, 0.0, 0.5076], ["N", 0.6667, 0.3333, 0.5076], ["N", 0.8333, 0.6667, 0.5076], ["N", 0.8333, 0.1667, 0.5076], ["Ga", 0.0, 0.5, 0.4676], ["Ga", 0.1667, 0.8333, 0.4676], ["Ga", 0.0, 0.0, 0.4676], ["Ga", 0.1667, 0.3333, 0.4676], ["Ga", 0.3333, 0.6667, 0.4676], ["Ga", 0.3333, 0.1667, 0.4676], ["Ga", 0.5, 0.5, 0.4676], ["Ga", 0.6667, 0.8333, 0.4676], ["Ga", 0.5, 0.0, 0.4676], ["Ga", 0.6667, 0.3333, 0.4676], ["Ga", 0.8333, 0.6667, 0.4676], ["Ga", 0.8333, 0.1667, 0.4676], ["N", 0.1667, 0.6667, 0.4545], ["N", 0.3333, 1.0, 0.4545], ["N", 0.1667, 0.1667, 0.4545], ["N", 0.3333, 0.5, 0.4545], ["N", 0.5, 0.8333, 0.4545], ["N", 0.5, 0.3333, 0.4545], ["N", 0.6667, 0.6667, 0.4545], ["N", 0.8333, 1.0, 0.4545], ["N", 0.6667, 0.1667, 0.4545], ["N", 0.8333, 0.5, 0.4545], ["N", 0.0, 0.8333, 0.4545], ["N", 1.0, 0.3333, 0.4545], ["Ga", 0.1667, 0.6667, 0.4145], ["Ga", 0.3333, 1.0, 0.4145], ["Ga", 0.1667, 0.1667, 0.4145], ["Ga", 0.3333, 0.5, 0.4145], ["Ga", 0.5, 0.8333, 0.4145], ["Ga", 0.5, 0.3333, 0.4145], ["Ga", 0.6667, 0.6667, 0.4145], ["Ga", 0.8333, 1.0, 0.4145], ["Ga", 0.6667, 0.1667, 0.4145], ["Ga", 0.8333, 0.5, 0.4145], ["Ga", 0.0, 0.8333, 0.4145], ["Ga", 1.0, 0.3333, 0.4145], ["N", 0.0, 0.5, 0.4014], ["N", 0.1667, 0.8333, 0.4014], ["N", 0.0, 0.0, 0.4014], ["N", 0.1667, 0.3333, 0.4014], ["N", 0.3333, 0.6667, 0.4014], ["N", 0.3333, 0.1667, 0.4014], ["N", 0.5, 0.5, 0.4014], ["N", 0.6667, 0.8333, 0.4014], ["N", 0.5, 0.0, 0.4014], ["N", 0.6667, 0.3333, 0.4014], ["N", 0.8333, 0.6667, 0.4014], ["N", 0.8333, 0.1667, 0.4014], ["Ga", 0.0, 0.5, 0.3614], ["Ga", 0.1667, 0.8333, 0.3614], ["Ga", 0.0, 0.0, 0.3614], ["Ga", 0.1667, 0.3333, 0.3614], ["Ga", 0.3333, 0.6667, 0.3614], ["Ga", 0.3333, 0.1667, 0.3614], ["Ga", 0.5, 0.5, 0.3614], ["Ga", 0.6667, 0.8333, 0.3614], ["Ga", 0.5, 0.0, 0.3614], ["Ga", 0.6667, 0.3333, 0.3614], ["Ga", 0.8333, 0.6667, 0.3614], ["Ga", 0.8333, 0.1667, 0.3614], ["N", 0.1667, 0.6667, 0.3483], ["N", 0.3333, 1.0, 0.3483], ["N", 0.1667, 0.1667, 0.3483], ["N", 0.3333, 0.5, 0.3483], ["N", 0.5, 0.8333, 0.3483], ["N", 0.5, 0.3333, 0.3483], ["N", 0.6667, 0.6667, 0.3483], ["N", 0.8333, 1.0, 0.3483], ["N", 0.6667, 0.1667, 0.3483], ["N", 0.8333, 0.5, 0.3483], ["N", 0.0, 0.8333, 0.3483], ["N", 1.0, 0.3333, 0.3483], ["H", 0.3333, 1.0, 0.3274], ["H", 0.1667, 0.1667, 0.3274], ["H", 0.3333, 0.5, 0.3274], ["H", 0.5, 0.8333, 0.3274], ["H", 0.6667, 0.6667, 0.3274], ["H", 0.6667, 0.1667, 0.3274], ["H", 0.8333, 0.5, 0.3274], ["H", 0.0, 0.8333, 0.3274], ["H", 1.0, 0.3333, 0.3274], ["Ga", 0.0037, 0.5021, 0.0022], ["Ga", 0.164, 0.8309, 0.9966], ["Ga", 0.9904, 0.9975, 0.9968], ["Ga", 0.1607, 0.3256, 0.0019], ["Ga", 0.3396, 0.6669, 0.9996], ["Ga", 0.3325, 0.1672, 0.997], ["Ga", 0.502, 0.4979, 0.0092], ["Ga", 0.6624, 0.8301, 0.0004], ["Ga", 0.5026, 0.0016, 0.9963], ["Ga", 0.6719, 0.3361, 0.0014], ["Ga", 0.8336, 0.6643, 0.9988], ["Ga", 0.8343, 0.1695, 0.0026], ["N", 0.173, 0.6688, 0.0121], ["N", 0.3331, 0.9996, 0.0105], ["N", 0.1632, 0.1608, 0.0124], ["N", 0.3318, 0.4957, 0.013], ["N", 0.4992, 0.8348, 0.013], ["N", 0.5002, 0.33, 0.0139], ["N", 0.6687, 0.6666, 0.0137], ["N", 0.8267, 0.9975, 0.0132], ["N", 0.6649, 0.1669, 0.013], ["N", 0.8376, 0.5028, 0.0139], ["N", 0.9973, 0.832, 0.0114], ["N", 0.0015, 0.3348, 0.0158], ["Ga", 0.168, 0.6684, 0.0526], ["Ga", 0.3334, 0.9994, 0.0513], ["Ga", 0.166, 0.1645, 0.0524], ["Ga", 0.3307, 0.4997, 0.0542], ["Ga", 0.5001, 0.8347, 0.0527], ["Ga", 0.4992, 0.3295, 0.0542], ["Ga", 0.67, 0.6695, 0.0542], ["Ga", 0.8335, 0.9997, 0.0531], ["Ga", 0.6655, 0.1655, 0.053], ["Ga", 0.8342, 0.5009, 0.0535], ["Ga", 0.0006, 0.8339, 0.0518], ["Ga", 0.9999, 0.3336, 0.0546], ["N", 0.0, 0.5, 0.0662], ["N", 0.1667, 0.8333, 0.0662], ["N", 0.0, 0.0, 0.0662], ["N", 0.1667, 0.3333, 0.0662], ["N", 0.3333, 0.6667, 0.0662], ["N", 0.3333, 0.1667, 0.0662], ["N", 0.5, 0.5, 0.0662], ["N", 0.6667, 0.8333, 0.0662], ["N", 0.5, 0.0, 0.0662], ["N", 0.6667, 0.3333, 0.0662], ["N", 0.8333, 0.6667, 0.0662], ["N", 0.8333, 0.1667, 0.0662], ["Ga", 0.0, 0.5, 0.1062], ["Ga", 0.1667, 0.8333, 0.1062], ["Ga", 0.0, 0.0, 0.1062], ["Ga", 0.1667, 0.3333, 0.1062], ["Ga", 0.3333, 0.6667, 0.1062], ["Ga", 0.3333, 0.1667, 0.1062], ["Ga", 0.5, 0.5, 0.1062], ["Ga", 0.6667, 0.8333, 0.1062], ["Ga", 0.5, 0.0, 0.1062], ["Ga", 0.6667, 0.3333, 0.1062], ["Ga", 0.8333, 0.6667, 0.1062], ["Ga", 0.8333, 0.1667, 0.1062], ["N", 0.1667, 0.6667, 0.1193], ["N", 0.3333, 1.0, 0.1193], ["N", 0.1667, 0.1667, 0.1193], ["N", 0.3333, 0.5, 0.1193], ["N", 0.5, 0.8333, 0.1193], ["N", 0.5, 0.3333, 0.1193], ["N", 0.6667, 0.6667, 0.1193], ["N", 0.8333, 1.0, 0.1193], ["N", 0.6667, 0.1667, 0.1193], ["N", 0.8333, 0.5, 0.1193], ["N", 0.0, 0.8333, 0.1193], ["N", 1.0, 0.3333, 0.1193], ["Ga", 0.1667, 0.6667, 0.1594], ["Ga", 0.3333, 1.0, 0.1594], ["Ga", 0.1667, 0.1667, 0.1594], ["Ga", 0.3333, 0.5, 0.1594], ["Ga", 0.5, 0.8333, 0.1594], ["Ga", 0.5, 0.3333, 0.1594], ["Ga", 0.6667, 0.6667, 0.1594], ["Ga", 0.8333, 1.0, 0.1594], ["Ga", 0.6667, 0.1667, 0.1594], ["Ga", 0.8333, 0.5, 0.1594], ["Ga", 0.0, 0.8333, 0.1594], ["Ga", 1.0, 0.3333, 0.1594], ["N", 0.0, 0.5, 0.1725], ["N", 0.1667, 0.8333, 0.1725], ["N", 0.0, 0.0, 0.1725], ["N", 0.1667, 0.3333, 0.1725], ["N", 0.3333, 0.6667, 0.1725], ["N", 0.3333, 0.1667, 0.1725], ["N", 0.5, 0.5, 0.1725], ["N", 0.6667, 0.8333, 0.1725], ["N", 0.5, 0.0, 0.1725], ["N", 0.6667, 0.3333, 0.1725], ["N", 0.8333, 0.6667, 0.1725], ["N", 0.8333, 0.1667, 0.1725], ["Ga", 0.0, 0.5, 0.2125], ["Ga", 0.1667, 0.8333, 0.2125], ["Ga", 0.0, 0.0, 0.2125], ["Ga", 0.1667, 0.3333, 0.2125], ["Ga", 0.3333, 0.6667, 0.2125], ["Ga", 0.3333, 0.1667, 0.2125], ["Ga", 0.5, 0.5, 0.2125], ["Ga", 0.6667, 0.8333, 0.2125], ["Ga", 0.5, 0.0, 0.2125], ["Ga", 0.6667, 0.3333, 0.2125], ["Ga", 0.8333, 0.6667, 0.2125], ["Ga", 0.8333, 0.1667, 0.2125], ["N", 0.1667, 0.6667, 0.2256], ["N", 0.3333, 1.0, 0.2256], ["N", 0.1667, 0.1667, 0.2256], ["N", 0.3333, 0.5, 0.2256], ["N", 0.5, 0.8333, 0.2256], ["N", 0.5, 0.3333, 0.2256], ["N", 0.6667, 0.6667, 0.2256], ["N", 0.8333, 1.0, 0.2256], ["N", 0.6667, 0.1667, 0.2256], ["N", 0.8333, 0.5, 0.2256], ["N", 0.0, 0.8333, 0.2256], ["N", 1.0, 0.3333, 0.2256], ["H", 0.3333, 1.0, 0.2464], ["H", 0.1667, 0.1667, 0.2464], ["H", 0.3333, 0.5, 0.2464], ["H", 0.5, 0.8333, 0.2464], ["H", 0.6667, 0.6667, 0.2464], ["H", 0.6667, 0.1667, 0.2464], ["H", 0.8333, 0.5, 0.2464], ["H", 0.0, 0.8333, 0.2464], ["H", 1.0, 0.3333, 0.2464], ["O", 0.6734, 0.8815, 0.6818], ["Sr", 0.1331, 0.792, 0.8717], ["Sr", 0.5474, 0.7162, 0.7176], ["O", 0.3796, 0.3623, 0.8355], ["Sr", 0.7606, 0.0203, 0.9378], ["O", 0.742, 0.3486, 0.7463], ["O", 0.7429, 0.6943, 0.7847], ["B", 0.5047, 0.3598, 0.836], ["O", 0.9331, 0.436, 0.779], ["O", 0.967, 0.5322, 0.7338], ["Sr", 0.3306, 0.8229, 0.9312], ["O", 0.2752, 0.8942, 0.6649], ["O", 0.9555, 0.9967, 0.9611], ["O", 0.8506, 0.2886, 0.674], ["Sr", 0.4566, 0.0419, 0.8335], ["O", 0.4647, 0.0808, 0.7867], ["O", 0.2282, 0.8223, 0.7423], ["O", 0.6121, 0.911, 0.7493], ["O", 0.6371, 0.7939, 0.9629], ["B", 0.3676, 0.0202, 0.6776], ["Sr", 0.2379, 0.0375, 0.7389], ["O", 0.2122, 0.4808, 0.7132], ["O", 0.0433, 0.4105, 0.8532], ["O", 0.6741, 0.3676, 0.9645], ["Sr", 0.3623, 0.4188, 0.9426], ["O", 0.7151, 0.107, 0.8314], ["B", 0.129, 0.9048, 0.8148], ["O", 0.8624, 0.5916, 0.8779], ["O", 0.2709, 0.3678, 0.9005], ["Sr", 0.4651, 0.8508, 0.6478], ["O", 0.1645, 0.6277, 0.9038], ["Sr", 0.3961, 0.8411, 0.7723], ["O", 0.1189, 0.9493, 0.7894], ["O", 0.6195, 0.6981, 0.855], ["Sr", 0.4186, 0.5502, 0.6343], ["O", 0.6067, 0.4737, 0.9308], ["Sr", 0.7802, 0.3487, 0.8633], ["O", 0.0595, 0.1915, 0.7926], ["O", 0.6381, 0.553, 0.7134], ["Sr", 0.3325, 0.5863, 0.8772], ["O", 0.9878, 0.9064, 0.7349], ["O", 0.3259, 0.0111, 0.9032], ["O", 0.5198, 0.0172, 0.6128], ["Sr", 0.0729, 0.7592, 0.6346], ["O", 0.3659, 0.7831, 0.8457], ["B", 0.2726, 0.5019, 0.6882], ["O", 0.3582, 0.3014, 0.7494], ["Sr", 0.6088, 0.4565, 0.7625], ["O", 0.0568, 0.7605, 0.8202], ["Sr", 0.717, 0.1701, 0.7804], ["Sr", 0.9662, 0.5961, 0.9284], ["Sr", 0.2789, 0.1979, 0.796], ["O", 0.2989, 0.6619, 0.614], ["O", 0.319, 0.0991, 0.6901], ["O", 0.3413, 0.2005, 0.9605], ["Sr", 0.6244, 0.9119, 0.8637], ["Sr", 0.1435, 0.0058, 0.9365], ["O", 0.3841, 0.6585, 0.9625], ["B", 0.0052, 0.3434, 0.9642], ["Sr", 0.0136, 0.2326, 0.6986], ["O", 0.2005, 0.3339, 0.6136], ["Sr", 0.0335, 0.3862, 0.6361], ["O", 0.5233, 0.2762, 0.8546], ["O", 0.5304, 0.0065, 0.9594], ["O", 0.304, 0.5906, 0.7868], ["O", 0.3563, 0.6362, 0.6785], ["O", 0.0258, 0.9559, 0.6126], ["Sr", 0.2043, 0.1467, 0.6451], ["Sr", 0.1348, 0.5814, 0.8176], ["Sr", 0.2784, 0.183, 0.8743], ["Sr", 0.8757, 0.9766, 0.7662], ["O", 0.1279, 0.3385, 0.9639], ["O", 0.8771, 0.2243, 0.9658], ["O", 0.0008, 0.0539, 0.6705], ["Sr", 0.684, 0.0738, 0.7108], ["Sr", 0.5005, 0.6088, 0.811], ["B", 0.8828, 0.4352, 0.7529], ["O", 0.9648, 0.6733, 0.6756], ["B", 0.6861, 0.4873, 0.9529], ["O", 0.5096, 0.0645, 0.677], ["B", 0.5132, 0.731, 0.9488], ["O", 0.399, 0.2079, 0.6093], ["O", 0.9955, 0.8938, 0.8948], ["Sr", 0.4244, 0.347, 0.7005], ["O", 0.8438, 0.184, 0.6138], ["Sr", 0.8222, 0.9766, 0.6379], ["O", 0.5432, 0.4621, 0.6069], ["O", 0.7908, 0.6187, 0.9616], ["B", 0.9437, 0.9814, 0.8888], ["Sr", 0.1631, 0.6922, 0.7035], ["O", 0.7667, 0.224, 0.9042], ["O", 0.1422, 0.8076, 0.9595], ["Sr", 0.5472, 0.1936, 0.928], ["Sr", 0.7231, 0.6852, 0.8996], ["O", 0.8962, 0.1773, 0.7405], ["Sr", 0.9656, 0.1863, 0.8347], ["O", 0.0257, 0.1114, 0.8774], ["O", 0.6252, 0.7834, 0.6135], ["Sr", 0.8833, 0.8308, 0.6933], ["O", 0.0119, 0.4713, 0.9643], ["O", 0.9704, 0.5333, 0.6108], ["O", 0.5112, 0.7342, 0.9209], ["O", 0.6022, 0.4342, 0.816], ["Sr", 0.6589, 0.216, 0.6398], ["Sr", 0.7982, 0.4633, 0.6966], ["Sr", 0.0348, 0.3296, 0.8997], ["Sr", 0.1309, 0.3821, 0.7608], ["O", 0.8063, 0.9389, 0.8951], ["O", 0.2526, 0.3884, 0.6723], ["Sr", 0.9861, 0.7315, 0.7643], ["B", 0.4816, 0.3374, 0.6216], ["O", 0.2083, 0.998, 0.8353], ["Sr", 0.7997, 0.6608, 0.832], ["O", 0.5012, 0.343, 0.6489]]}, "structure_after_r2scan": {"lattice_angstrom": [[9.567, 5.524, 0.0], [-9.567, 5.524, 0.0], [0.0, 0.0, 48.893]], "sites_fractional": [["Ga", 0.9991, 0.507, 0.5755], ["Ga", 0.17, 0.8322, 0.5667], ["Ga", 0.0005, 0.9982, 0.5776], ["Ga", 0.1717, 0.3349, 0.577], ["Ga", 0.3322, 0.6679, 0.577], ["Ga", 0.3357, 0.1692, 0.5741], ["Ga", 0.5028, 0.4958, 0.5722], ["Ga", 0.658, 0.8262, 0.5776], ["Ga", 0.5048, 0.9983, 0.5768], ["Ga", 0.6639, 0.3294, 0.5652], ["Ga", 0.8327, 0.6637, 0.5679], ["Ga", 0.8374, 0.1725, 0.577], ["N", 0.1668, 0.6651, 0.5597], ["N", 0.3366, 0.0019, 0.5616], ["N", 0.1661, 0.1639, 0.5619], ["N", 0.3378, 0.5021, 0.5617], ["N", 0.4977, 0.8319, 0.5613], ["N", 0.4982, 0.3293, 0.5579], ["N", 0.6678, 0.6658, 0.5604], ["N", 0.832, 0.9983, 0.5636], ["N", 0.6689, 0.165, 0.5604], ["N", 0.8307, 0.4974, 0.5588], ["N", 0.0004, 0.8315, 0.5605], ["N", 0.0048, 0.3402, 0.5624], ["Ga", 0.1675, 0.6643, 0.5202], ["Ga", 0.3367, 0.0028, 0.5208], ["Ga", 0.1658, 0.1669, 0.522], ["Ga", 0.3324, 0.5003, 0.5219], ["Ga", 0.4993, 0.8324, 0.522], ["Ga", 0.498, 0.333, 0.5189], ["Ga", 0.665, 0.6676, 0.5204], ["Ga", 0.8326, 0.9995, 0.523], ["Ga", 0.6674, 0.1633, 0.5205], ["Ga", 0.835, 0.5001, 0.5189], ["Ga", 0.0001, 0.8354, 0.5197], ["Ga", 0.001, 0.3337, 0.5224], ["N", 0.0, 0.5, 0.5076], ["N", 0.1667, 0.8333, 0.5076], ["N", 0.0, 0.0, 0.5076], ["N", 0.1667, 0.3333, 0.5076], ["N", 0.3333, 0.6667, 0.5076], ["N", 0.3333, 0.1667, 0.5076], ["N", 0.5, 0.5, 0.5076], ["N", 0.6667, 0.8333, 0.5076], ["N", 0.5, 0.0, 0.5076], ["N", 0.6667, 0.3333, 0.5076], ["N", 0.8333, 0.6667, 0.5076], ["N", 0.8333, 0.1667, 0.5076], ["Ga", 0.0, 0.5, 0.4676], ["Ga", 0.1667, 0.8333, 0.4676], ["Ga", 0.0, 0.0, 0.4676], ["Ga", 0.1667, 0.3333, 0.4676], ["Ga", 0.3333, 0.6667, 0.4676], ["Ga", 0.3333, 0.1667, 0.4676], ["Ga", 0.5, 0.5, 0.4676], ["Ga", 0.6667, 0.8333, 0.4676], ["Ga", 0.5, 0.0, 0.4676], ["Ga", 0.6667, 0.3333, 0.4676], ["Ga", 0.8333, 0.6667, 0.4676], ["Ga", 0.8333, 0.1667, 0.4676], ["N", 0.1667, 0.6667, 0.4545], ["N", 0.3333, 1.0, 0.4545], ["N", 0.1667, 0.1667, 0.4545], ["N", 0.3333, 0.5, 0.4545], ["N", 0.5, 0.8333, 0.4545], ["N", 0.5, 0.3333, 0.4545], ["N", 0.6667, 0.6667, 0.4545], ["N", 0.8333, 1.0, 0.4545], ["N", 0.6667, 0.1667, 0.4545], ["N", 0.8333, 0.5, 0.4545], ["N", 0.0, 0.8333, 0.4545], ["N", 1.0, 0.3333, 0.4545], ["Ga", 0.1667, 0.6667, 0.4145], ["Ga", 0.3333, 1.0, 0.4145], ["Ga", 0.1667, 0.1667, 0.4145], ["Ga", 0.3333, 0.5, 0.4145], ["Ga", 0.5, 0.8333, 0.4145], ["Ga", 0.5, 0.3333, 0.4145], ["Ga", 0.6667, 0.6667, 0.4145], ["Ga", 0.8333, 1.0, 0.4145], ["Ga", 0.6667, 0.1667, 0.4145], ["Ga", 0.8333, 0.5, 0.4145], ["Ga", 0.0, 0.8333, 0.4145], ["Ga", 1.0, 0.3333, 0.4145], ["N", 0.0, 0.5, 0.4014], ["N", 0.1667, 0.8333, 0.4014], ["N", 0.0, 0.0, 0.4014], ["N", 0.1667, 0.3333, 0.4014], ["N", 0.3333, 0.6667, 0.4014], ["N", 0.3333, 0.1667, 0.4014], ["N", 0.5, 0.5, 0.4014], ["N", 0.6667, 0.8333, 0.4014], ["N", 0.5, 0.0, 0.4014], ["N", 0.6667, 0.3333, 0.4014], ["N", 0.8333, 0.6667, 0.4014], ["N", 0.8333, 0.1667, 0.4014], ["Ga", 0.0, 0.5, 0.3614], ["Ga", 0.1667, 0.8333, 0.3614], ["Ga", 0.0, 0.0, 0.3614], ["Ga", 0.1667, 0.3333, 0.3614], ["Ga", 0.3333, 0.6667, 0.3614], ["Ga", 0.3333, 0.1667, 0.3614], ["Ga", 0.5, 0.5, 0.3614], ["Ga", 0.6667, 0.8333, 0.3614], ["Ga", 0.5, 0.0, 0.3614], ["Ga", 0.6667, 0.3333, 0.3614], ["Ga", 0.8333, 0.6667, 0.3614], ["Ga", 0.8333, 0.1667, 0.3614], ["N", 0.1667, 0.6667, 0.3483], ["N", 0.3333, 1.0, 0.3483], ["N", 0.1667, 0.1667, 0.3483], ["N", 0.3333, 0.5, 0.3483], ["N", 0.5, 0.8333, 0.3483], ["N", 0.5, 0.3333, 0.3483], ["N", 0.6667, 0.6667, 0.3483], ["N", 0.8333, 1.0, 0.3483], ["N", 0.6667, 0.1667, 0.3483], ["N", 0.8333, 0.5, 0.3483], ["N", 0.0, 0.8333, 0.3483], ["N", 1.0, 0.3333, 0.3483], ["H", 0.3333, 1.0, 0.3274], ["H", 0.1667, 0.1667, 0.3274], ["H", 0.3333, 0.5, 0.3274], ["H", 0.5, 0.8333, 0.3274], ["H", 0.6667, 0.6667, 0.3274], ["H", 0.6667, 0.1667, 0.3274], ["H", 0.8333, 0.5, 0.3274], ["H", 0.0, 0.8333, 0.3274], ["H", 1.0, 0.3333, 0.3274], ["Ga", 0.0037, 0.5038, 0.0019], ["Ga", 0.1635, 0.8329, 0.9966], ["Ga", 0.9902, 0.999, 0.9968], ["Ga", 0.1605, 0.3271, 0.0019], ["Ga", 0.3396, 0.6689, 0.9997], ["Ga", 0.3323, 0.1688, 0.997], ["Ga", 0.5017, 0.4992, 0.0085], ["Ga", 0.6627, 0.8323, 0.0003], ["Ga", 0.5022, 0.0031, 0.9963], ["Ga", 0.6717, 0.3375, 0.001], ["Ga", 0.8335, 0.6657, 0.9987], ["Ga", 0.8343, 0.1713, 0.0024], ["N", 0.1728, 0.6702, 0.0122], ["N", 0.333, 0.0011, 0.0107], ["N", 0.163, 0.1625, 0.0126], ["N", 0.3316, 0.4971, 0.0132], ["N", 0.4995, 0.8363, 0.0132], ["N", 0.5007, 0.3316, 0.0139], ["N", 0.6686, 0.6682, 0.0136], ["N", 0.8267, 0.9997, 0.0132], ["N", 0.6654, 0.169, 0.0129], ["N", 0.8376, 0.504, 0.0139], ["N", 0.9968, 0.8333, 0.0116], ["N", 0.0014, 0.3364, 0.0158], ["Ga", 0.1679, 0.6685, 0.0524], ["Ga", 0.3333, 0.9996, 0.0512], ["Ga", 0.166, 0.1647, 0.0523], ["Ga", 0.3308, 0.4998, 0.0539], ["Ga", 0.5002, 0.8351, 0.0526], ["Ga", 0.4993, 0.3299, 0.0539], ["Ga", 0.6699, 0.6696, 0.0539], ["Ga", 0.8334, 0.0, 0.0529], ["Ga", 0.6655, 0.1657, 0.0528], ["Ga", 0.8341, 0.5009, 0.0533], ["Ga", 0.0004, 0.834, 0.0517], ["Ga", 0.9998, 0.3337, 0.0544], ["N", 0.0, 0.5, 0.0662], ["N", 0.1667, 0.8333, 0.0662], ["N", 0.0, 0.0, 0.0662], ["N", 0.1667, 0.3333, 0.0662], ["N", 0.3333, 0.6667, 0.0662], ["N", 0.3333, 0.1667, 0.0662], ["N", 0.5, 0.5, 0.0662], ["N", 0.6667, 0.8333, 0.0662], ["N", 0.5, 0.0, 0.0662], ["N", 0.6667, 0.3333, 0.0662], ["N", 0.8333, 0.6667, 0.0662], ["N", 0.8333, 0.1667, 0.0662], ["Ga", 0.0, 0.5, 0.1062], ["Ga", 0.1667, 0.8333, 0.1062], ["Ga", 0.0, 0.0, 0.1062], ["Ga", 0.1667, 0.3333, 0.1062], ["Ga", 0.3333, 0.6667, 0.1062], ["Ga", 0.3333, 0.1667, 0.1062], ["Ga", 0.5, 0.5, 0.1062], ["Ga", 0.6667, 0.8333, 0.1062], ["Ga", 0.5, 0.0, 0.1062], ["Ga", 0.6667, 0.3333, 0.1062], ["Ga", 0.8333, 0.6667, 0.1062], ["Ga", 0.8333, 0.1667, 0.1062], ["N", 0.1667, 0.6667, 0.1193], ["N", 0.3333, 1.0, 0.1193], ["N", 0.1667, 0.1667, 0.1193], ["N", 0.3333, 0.5, 0.1193], ["N", 0.5, 0.8333, 0.1193], ["N", 0.5, 0.3333, 0.1193], ["N", 0.6667, 0.6667, 0.1193], ["N", 0.8333, 1.0, 0.1193], ["N", 0.6667, 0.1667, 0.1193], ["N", 0.8333, 0.5, 0.1193], ["N", 0.0, 0.8333, 0.1193], ["N", 1.0, 0.3333, 0.1193], ["Ga", 0.1667, 0.6667, 0.1594], ["Ga", 0.3333, 1.0, 0.1594], ["Ga", 0.1667, 0.1667, 0.1594], ["Ga", 0.3333, 0.5, 0.1594], ["Ga", 0.5, 0.8333, 0.1594], ["Ga", 0.5, 0.3333, 0.1594], ["Ga", 0.6667, 0.6667, 0.1594], ["Ga", 0.8333, 1.0, 0.1594], ["Ga", 0.6667, 0.1667, 0.1594], ["Ga", 0.8333, 0.5, 0.1594], ["Ga", 0.0, 0.8333, 0.1594], ["Ga", 1.0, 0.3333, 0.1594], ["N", 0.0, 0.5, 0.1725], ["N", 0.1667, 0.8333, 0.1725], ["N", 0.0, 0.0, 0.1725], ["N", 0.1667, 0.3333, 0.1725], ["N", 0.3333, 0.6667, 0.1725], ["N", 0.3333, 0.1667, 0.1725], ["N", 0.5, 0.5, 0.1725], ["N", 0.6667, 0.8333, 0.1725], ["N", 0.5, 0.0, 0.1725], ["N", 0.6667, 0.3333, 0.1725], ["N", 0.8333, 0.6667, 0.1725], ["N", 0.8333, 0.1667, 0.1725], ["Ga", 0.0, 0.5, 0.2125], ["Ga", 0.1667, 0.8333, 0.2125], ["Ga", 0.0, 0.0, 0.2125], ["Ga", 0.1667, 0.3333, 0.2125], ["Ga", 0.3333, 0.6667, 0.2125], ["Ga", 0.3333, 0.1667, 0.2125], ["Ga", 0.5, 0.5, 0.2125], ["Ga", 0.6667, 0.8333, 0.2125], ["Ga", 0.5, 0.0, 0.2125], ["Ga", 0.6667, 0.3333, 0.2125], ["Ga", 0.8333, 0.6667, 0.2125], ["Ga", 0.8333, 0.1667, 0.2125], ["N", 0.1667, 0.6667, 0.2256], ["N", 0.3333, 1.0, 0.2256], ["N", 0.1667, 0.1667, 0.2256], ["N", 0.3333, 0.5, 0.2256], ["N", 0.5, 0.8333, 0.2256], ["N", 0.5, 0.3333, 0.2256], ["N", 0.6667, 0.6667, 0.2256], ["N", 0.8333, 1.0, 0.2256], ["N", 0.6667, 0.1667, 0.2256], ["N", 0.8333, 0.5, 0.2256], ["N", 0.0, 0.8333, 0.2256], ["N", 1.0, 0.3333, 0.2256], ["H", 0.3333, 1.0, 0.2464], ["H", 0.1667, 0.1667, 0.2464], ["H", 0.3333, 0.5, 0.2464], ["H", 0.5, 0.8333, 0.2464], ["H", 0.6667, 0.6667, 0.2464], ["H", 0.6667, 0.1667, 0.2464], ["H", 0.8333, 0.5, 0.2464], ["H", 0.0, 0.8333, 0.2464], ["H", 1.0, 0.3333, 0.2464], ["O", 0.6323, 0.8707, 0.6805], ["Sr", 0.1397, 0.8, 0.8718], ["Sr", 0.5075, 0.7063, 0.7185], ["O", 0.3826, 0.3683, 0.8348], ["Sr", 0.7576, 0.0274, 0.9368], ["O", 0.7364, 0.3697, 0.7483], ["O", 0.7319, 0.7011, 0.7872], ["B", 0.5059, 0.3635, 0.8377], ["O", 0.9353, 0.4458, 0.7784], ["O", 0.965, 0.5214, 0.7315], ["Sr", 0.3281, 0.8256, 0.9309], ["O", 0.2489, 0.9104, 0.6632], ["O", 0.9542, 0.9973, 0.9612], ["O", 0.8324, 0.2958, 0.6732], ["Sr", 0.448, 0.0458, 0.8337], ["O", 0.4511, 0.084, 0.7866], ["O", 0.2137, 0.8205, 0.7428], ["O", 0.5892, 0.9036, 0.7487], ["O", 0.6372, 0.8002, 0.963], ["B", 0.3448, 0.0301, 0.6776], ["Sr", 0.2205, 0.0351, 0.7409], ["O", 0.2439, 0.4817, 0.7154], ["O", 0.0142, 0.4038, 0.8519], ["O", 0.6714, 0.3688, 0.9643], ["Sr", 0.3569, 0.4212, 0.942], ["O", 0.698, 0.1024, 0.8296], ["B", 0.12, 0.9029, 0.8153], ["O", 0.8588, 0.5965, 0.8806], ["O", 0.2658, 0.3736, 0.8999], ["Sr", 0.4333, 0.8519, 0.6485], ["O", 0.1622, 0.6281, 0.9039], ["Sr", 0.3815, 0.8422, 0.7736], ["O", 0.1068, 0.9453, 0.7899], ["O", 0.6095, 0.7036, 0.8573], ["Sr", 0.4174, 0.5586, 0.6362], ["O", 0.6015, 0.4788, 0.9317], ["Sr", 0.7684, 0.3558, 0.8631], ["O", 0.0455, 0.1886, 0.7918], ["O", 0.6107, 0.5528, 0.7154], ["Sr", 0.3453, 0.6005, 0.8783], ["O", 0.9685, 0.8966, 0.7358], ["O", 0.3219, 0.0125, 0.9039], ["O", 0.5258, 0.0188, 0.6127], ["Sr", 0.0358, 0.7678, 0.6361], ["O", 0.3617, 0.7944, 0.8491], ["B", 0.2533, 0.5042, 0.6878], ["O", 0.341, 0.3022, 0.7524], ["Sr", 0.5937, 0.4632, 0.7646], ["O", 0.0509, 0.7589, 0.821], ["Sr", 0.7018, 0.1767, 0.7796], ["Sr", 0.9633, 0.5988, 0.9275], ["Sr", 0.2641, 0.1951, 0.7976], ["O", 0.2969, 0.6611, 0.613], ["O", 0.299, 0.1058, 0.6921], ["O", 0.3388, 0.2033, 0.9608], ["Sr", 0.6207, 0.924, 0.8651], ["Sr", 0.1428, 0.0089, 0.9361], ["O", 0.3837, 0.662, 0.9628], ["B", 0.0045, 0.3463, 0.9641], ["Sr", 0.9913, 0.2443, 0.6993], ["O", 0.1924, 0.3372, 0.6135], ["Sr", 0.0317, 0.4021, 0.6362], ["O", 0.5118, 0.273, 0.8566], ["O", 0.5277, 0.0088, 0.9596], ["O", 0.298, 0.5923, 0.7888], ["O", 0.3054, 0.6366, 0.6773], ["O", 0.0065, 0.9607, 0.6134], ["Sr", 0.1811, 0.1493, 0.6469], ["Sr", 0.119, 0.5766, 0.8178], ["Sr", 0.2663, 0.1845, 0.8739], ["Sr", 0.8553, 0.973, 0.7662], ["O", 0.1272, 0.3414, 0.9644], ["O", 0.8765, 0.2269, 0.9658], ["O", 0.9715, 0.0582, 0.672], ["Sr", 0.6562, 0.0632, 0.7105], ["Sr", 0.4969, 0.6156, 0.8129], ["B", 0.881, 0.4407, 0.7527], ["O", 0.9331, 0.6772, 0.6771], ["B", 0.6834, 0.4896, 0.9531], ["O", 0.4855, 0.0692, 0.6766], ["B", 0.5125, 0.7366, 0.9491], ["O", 0.3853, 0.2044, 0.6105], ["O", 0.0044, 0.9128, 0.8933], ["Sr", 0.3894, 0.3507, 0.7044], ["O", 0.8395, 0.1996, 0.6134], ["Sr", 0.7956, 0.9839, 0.6386], ["O", 0.5299, 0.4591, 0.6078], ["O", 0.7907, 0.6204, 0.9618], ["B", 0.9431, 0.9924, 0.8878], ["Sr", 0.1396, 0.7036, 0.7026], ["O", 0.7559, 0.2184, 0.9036], ["O", 0.1416, 0.8115, 0.9597], ["Sr", 0.5422, 0.1968, 0.9269], ["Sr", 0.7214, 0.693, 0.9009], ["O", 0.8665, 0.1717, 0.7397], ["Sr", 0.9454, 0.1833, 0.8332], ["O", 0.0163, 0.1219, 0.8757], ["O", 0.6231, 0.7792, 0.613], ["Sr", 0.8503, 0.8307, 0.6951], ["O", 0.0104, 0.4738, 0.9642], ["O", 0.97, 0.5541, 0.6094], ["O", 0.5099, 0.7412, 0.9212], ["O", 0.6163, 0.4425, 0.8205], ["Sr", 0.6437, 0.2217, 0.6403], ["Sr", 0.7743, 0.4632, 0.6986], ["Sr", 0.0301, 0.3403, 0.8974], ["Sr", 0.132, 0.3862, 0.7617], ["O", 0.8058, 0.9435, 0.8953], ["O", 0.219, 0.3924, 0.6704], ["Sr", 0.9718, 0.7273, 0.7656], ["B", 0.4588, 0.3354, 0.6228], ["O", 0.1993, 0.9976, 0.8355], ["Sr", 0.7994, 0.6741, 0.8339], ["O", 0.465, 0.3454, 0.6503]]}, "definitions": "The barrier for holes is the channel's valence edge less the insulator's, and that for electrons is the insulator's conduction edge less the channel's. By our own rule, the glass's valence edge passes over one filled level for every 20 anions, which in oxides usually puts it 0.2 to 0.7 eV under the highest, and with nitrogen can put it further. Its conduction edge passes over up to as many empty levels that are spread over fewer than ten atoms.", "run_times": ["r²SCAN and HSE06 on the channel's crystal (4 atoms): 11 s on 16 vCPUs (Intel Xeon).", "melt, quench and vibrations of the glass with PET-MAD, 6 runs (105 atoms): 1,417 to 2,398 s each on 4 vCPUs (AMD EPYC).", "r²SCAN relaxation of the glass in the DFT code, 6 runs (105 atoms): 126 to 584 s each on 16 vCPUs (AMD EPYC, Intel Xeon).", "levels of the glass in the DFT code, once with HSE06 and twice with dielectric-dependent PBE0, 6 runs (105 atoms): 237 to 381 s each on 16 vCPUs (AMD EPYC, Intel Xeon).", "melt and quench of the insulator on the channel with PET-MAD, 10 runs (282 atoms): 996 to 1,590 s each on 16 vCPUs (AMD EPYC).", "r²SCAN relaxation of the stack in the DFT code, 10 runs (372 atoms): 498 to 1,105 s each on 16 vCPUs (AMD EPYC, Intel Xeon)."]}